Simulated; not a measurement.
{"material": "amorphous Ti₆₈La₃₂ oxide", "nominal_atomic_percent": {"La": 11.27, "O": 64.79, "Ti": 23.94}, "how_its_cells_were_made": "The learned potential PET-MAD-S 1.6 cooled 6 melts of about 100 atoms (starting temperature 3200 to 3800 K) at 70 to 84 K/ps, with its pressure corrected to DFT's, to 45% of their starting temperature, and then to 300 K in a few ps. VASP, in r²SCAN+rVV10 without spin, then relaxed each glass's atoms and volume at 0 K. Springs kept the hot anions from pairing. So fast a quench leaves more disorder than a real glass has, and the composition may really crystallise or unmix.", "cell": "Number 2 of 6. One cell's values scatter about the glass's.", "atoms_in_the_cell": {"La": 10, "O": 63, "Ti": 24}, "structure": {"method": "A learned potential's quench, last relaxed in r²SCAN+rVV10 by our DFT code.", "cubic_cell_side_angstrom": 10.63, "positions_angstrom": {"La": [[2.66, 3.53, 2.88], [8.37, 1.35, 8.68], [7.04, 7.42, 7.2], [9.72, 4.82, 8.02], [7.39, 5.7, 0.15], [2.46, 6.64, 7.72], [2.14, 2.55, 9.64], [4.87, 0.59, 7.54], [2.26, 7.46, 3.11], [10.06, 8.43, 9.96]], "O": [[8.28, 9.84, 0.41], [4.58, 2.33, 9.47], [3.86, 3.64, 0.87], [7.25, 0.24, 3.03], [4.1, 5.44, 3.56], [0.97, 1.11, 6.06], [0.59, 8.91, 6.31], [7.05, 9.91, 8.46], [6.66, 4.8, 3.32], [0.38, 5.96, 6.46], [1.43, 1.42, 2.93], [2.44, 0.42, 8.46], [8.67, 3.64, 9.78], [3.09, 4.72, 9.07], [1.02, 3.4, 7.71], [9.43, 0.36, 4.67], [3.08, 2.11, 4.79], [4.75, 5.62, 7.28], [5.67, 9.8, 4.59], [7.74, 5.02, 6.6], [0.02, 10.13, 1.32], [0.4, 3.45, 4.91], [4.98, 8.59, 7.09], [9.06, 1.86, 1.91], [9.06, 9.0, 3.12], [1.14, 5.36, 3.23], [6.43, 2.87, 7.74], [10.39, 1.74, 10.01], [8.28, 2.87, 4.45], [5.44, 9.72, 1.25], [0.44, 5.99, 9.8], [9.25, 4.69, 1.53], [5.58, 4.71, 9.73], [5.7, 6.91, 5.01], [2.37, 5.85, 1.14], [0.85, 3.64, 0.85], [5.2, 6.16, 1.2], [3.11, 7.32, 5.41], [3.26, 10.14, 5.9], [10.55, 7.36, 4.26], [6.91, 3.46, 1.25], [2.46, 0.65, 0.42], [9.05, 5.44, 3.95], [8.55, 6.87, 8.92], [5.48, 3.8, 5.45], [5.0, 1.66, 2.16], [8.29, 8.87, 5.69], [4.55, 9.82, 9.56], [7.4, 7.04, 2.34], [4.58, 7.94, 2.75], [9.08, 2.63, 6.83], [3.76, 7.16, 9.93], [1.58, 8.74, 8.83], [1.12, 9.63, 3.79], [10.09, 10.3, 8.33], [6.32, 7.95, 10.34], [10.27, 7.14, 1.45], [3.57, 2.7, 7.31], [3.41, 10.37, 3.2], [2.64, 8.86, 0.99], [6.58, 1.12, 10.39], [7.01, 0.96, 6.11], [2.68, 4.69, 5.71]], "Ti": [[2.08, 3.04, 6.3], [4.42, 8.61, 5.45], [7.49, 10.38, 4.91], [4.89, 3.84, 8.26], [8.89, 10.58, 1.96], [5.29, 10.6, 2.79], [9.86, 2.07, 5.31], [8.04, 3.87, 2.85], [5.69, 6.46, 3.14], [2.81, 9.78, 9.94], [7.17, 3.41, 6.06], [9.73, 2.91, 0.53], [1.69, 10.57, 1.94], [1.01, 10.23, 7.51], [2.34, 0.49, 4.61], [5.52, 2.5, 0.59], [10.22, 9.13, 4.81], [4.45, 5.3, 5.44], [0.09, 5.4, 4.73], [0.58, 5.51, 0.9], [9.12, 7.14, 2.89], [3.87, 5.34, 10.63], [4.72, 7.97, 0.71], [6.52, 9.85, 10.18]]}}, "density": {"method": "The volume that VASP's r²SCAN+rVV10 gave after the learned potential's quench.", "known_error": "It was 4% from the measured density (root mean square) in 45 oxide glasses and dense films.", "g_per_cm3": 4.9}, "thermal_conductivity": {"method": "Calculated by the harmonic theory of Allen and Feldman, in r²SCAN+rVV10 without spin, by our plane-wave PAW DFT code. That relaxed the cell's atoms again at its volume, to 0.003 eV/Å, and found its force constants by perturbation theory, at 500 eV and Γ. They were interpolated to 4×4×4 wavevectors, with the long-ranged forces of the Born charges. A mode's diffusivity sums its couplings to the others by the heat flux, and we gave that sum's delta function a Gaussian's standard deviation of 1.2 meV, which is four spacings of the lower half of the modes. The modes have Bose–Einstein statistics, and the structure is frozen at every temperature. Anharmonicity, the long free paths of sound waves, any electrons' heat and a film's interfaces are left out.", "known_error": "It usually reads low, and it failed its check on films. For about 55 bulk oxide glasses at room temperature, it gave a median 0.8 of the measured value, and 0.65 to 1.1 for eight in ten. About a quarter of those were measured as diffusivities, which we multiplied by our own heat capacities. For 19 oxide and nitride films the median was 0.8 too, but that range was 0.5 to 1.6, and it predicted the changes between one laboratory's films no better than assuming none. In–Zn and In–Ga–Zn oxides read 0.45 to 0.75, and no oxide of Hf or Zr could be checked. Other temperatures are nearly unchecked, and the cold values can be much lower still, as Si₃N₄'s was at 100 K.", "at_300_k_w_per_m_k": 1.01, "along_x_y_and_z_at_300_k_w_per_m_k": [1.04, 1.03, 0.955], "by_temperature_w_per_m_k": {"100 K": 0.469, "150 K": 0.676, "200 K": 0.826, "250 K": 0.933, "300 K": 1.01, "400 K": 1.1, "500 K": 1.15, "600 K": 1.19}}, "dielectric_response": {"method": "Perturbation theory in r²SCAN+rVV10 by our DFT code, on a shifted 2×2×2 mesh, with the ions' part from the harmonic modes at Γ. One soft mode can dominate that part in a cell.", "known_error": "These weren't themselves checked against measurements. In 356 oxide cells both constants were a median 2% above those of a method in VASP, whose static constant erred by about 25% against measured oxides. That one was 1.6 to 1.8 times too high for five of nine films with much La or Zr, and only 0.4 to 0.6 of the four highest measured constants, those of Nb₂O₅, SrTa₂O₆, LaLuO₃ and a bismuth borate.", "electronic_dielectric_constant": 5.12, "static_dielectric_constant": 33.9, "mean_born_charges_e": {"La": 4.46, "O": -2.64, "Ti": 5.07}}, "run_times": ["r²SCAN+rVV10 relaxation, perturbation theory with a field and Allen–Feldman sums in our DFT code (97 atoms): 480 s on 16 vCPUs (AMD EPYC)."]}